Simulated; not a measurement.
{"material": "amorphous SiO₂/largely crystalline HfO₂ with an oxide layer of 75% Sc and 25% Ta", "family": "dipole layers between amorphous silica and largely crystalline hafnia", "design": {"dopant": "Ta", "codopant": "Sc", "share": 75}, "added_cations_1e14_per_cm2": {"Sc": 5.44, "Ta": 1.81}, "method": "Learned potentials made this structure. NEP89 quenched the two films, and PET-MAD relaxed them, and then, with every mass set to 25 u, melted the middle of the stack at 5000 K, held it at 3200 K for 4.5 ps, cooled it to 1400 K in 9 ps and then to 100 K, and relaxed it. r²SCAN at 500 eV (PAW, Γ point, dipole correction) then relaxed it for up to 12 steps, towards 0.12 eV/Å. Atoms tagged 0 stayed where the potentials put them, and those tagged 2 moved as one body. The undoped stacks' and crystalline oxides' values were calculated beforehand in the DFT code, with the same PAW files. A threshold shift is the vacuum step of a blank, which is the same stack with a layer of HfO₂, less this stack's.", "check_against_measurements": "This method missed its check: for six elements, differences between mean shifts were 0.32 V off, where 0.25 was allowed and predicting no change gives 0.44. That supports a large change's direction, and not its size. The other quantities are unchecked. Measured with Sc alone, in other stacks: −0.05 V for a whole film of its oxide, with fixed charge taken out (Adachi et al., ECS Transactions 11(4), 157, 2007).", "limits": "There is no silicon channel, gate metal or fixed charge, and the layer was put at the interface by hand. The potentials have no explicit long-range electrostatics. PET-MAD's energies favour large dipoles more than r²SCAN's do, so it probably exaggerates differences between layers. The slab's free faces can set its gap. The melt's height is fixed by an assumed volume for each oxide, which the added thickness mostly repeats.", "note": "This is one small glass. Its step scatters from glass to glass by 0.6 to 1.2 V, depending on the layer, so only the mean of many is a prediction. A state's shares are as the DFT code divides it among the atoms, and another division would give other shares.", "zero_of_the_shifts": "The blank only adds HfO₂ to HfO₂, which should shift nothing, yet its vacuum step lies 0.26 ± 0.05 V from that of the stack with no layer, for an unknown cause. So the zero of these shifts is unsure by about that much, and those from the blank were mostly more negative than the measured ones. This layer's mean shift is negative from the blank and positive from the stack with no layer, so the calculation doesn't show which way it moves a threshold.", "threshold_shift_of_all_cells_V": {"mean": -0.131, "standard_error": 0.081, "cells": 126, "mean_from_the_stack_with_no_layer": 0.129}, "r2SCAN": {"vacuum_step_hafnia_less_silica_eV": -1.186, "slab_gap_eV": 4.034, "highest_filled_state_shares": {"O": 0.92, "Si": 0.01, "Hf": 0.03, "Ta": 0.01, "Sc": 0.04}, "lowest_empty_state_shares": {"O": 0.35, "Si": 0.0, "Hf": 0.11, "Ta": 0.44, "Sc": 0.09}, "threshold_shift_V": -0.373, "largest_force_left_eV_per_angstrom": 1.176, "dopants": {"Sc": {"effective_coordination_number": 4.77, "oxygen_bond_angstrom": 2.065, "share_of_its_oxygens_on_Si": 0.39, "share_of_its_oxygens_on_Hf": 0.61}, "Ta": {"effective_coordination_number": 5.61, "oxygen_bond_angstrom": 1.987, "share_of_its_oxygens_on_Si": 0.0, "share_of_its_oxygens_on_Hf": 0.83}}, "Si_O_Si_bridges": 43, "oxygens_on_one_Si": 10, "O_O_bonds": 0}, "structure_from_the_learned_potentials": {"cell_angstrom": [10.5, 10.5, 29.0], "elements": "O O Si O O O O Si Si O O Si O O O Si O O Si Si Si O O Si O O O Si O O Si Si O O O O O Si Si O O O Si Si O O Si O O Si O O O O O O O O O Si O Si Si O O O O Si Si O O Si O Hf O Hf O Hf Hf O O Hf Hf O O O O Hf O O O O O O O Hf O Hf O Hf O Hf O O Hf O O Hf O O O Hf O Hf O O O O O Hf O O O Hf O O O O Hf Hf O Hf Hf Hf O O O Hf O O O O O Hf Ta Sc O O O Sc O O Sc O Sc O O Ta O O Sc O O Sc O O", "tags": "0111010001010011100100100000110011000100101011101110101000011010111101111122111211212222112221121111121221112222222211111211121212211212222112221111111111111111111111", "positions_angstrom": [[2.293, 9.936, 7.198], [6.951, 0.408, 10.67], [4.952, 7.004, 11.926], [2.462, 5.972, 10.501], [10.026, 10.475, 7.404], [0.586, 5.664, 12.362], [7.614, 9.796, 6.095], [3.198, 8.731, 6.604], [0.568, 2.601, 8.672], [4.855, 0.268, 12.85], [9.346, 1.275, 5.307], [3.985, 10.033, 11.677], [1.461, 1.271, 8.679], [9.196, 4.045, 5.438], [5.987, 3.4, 12.202], [6.637, 6.054, 9.724], [6.389, 7.165, 12.682], [6.15, 9.936, 8.25], [1.002, 10.329, 8.098], [7.407, 3.887, 11.519], [3.392, 6.002, 7.48], [3.493, 7.612, 7.757], [8.149, 5.082, 12.423], [0.441, 7.893, 5.804], [5.853, 1.203, 6.289], [0.282, 7.858, 7.445], [1.754, 5.787, 7.547], [6.083, 5.442, 6.746], [7.816, 6.898, 10.497], [4.478, 0.087, 10.198], [0.398, 6.431, 8.256], [9.341, 2.633, 6.227], [7.06, 4.504, 10.08], [3.682, 3.691, 10.945], [2.081, 8.043, 5.532], [0.166, 2.857, 7.13], [4.703, 9.292, 6.122], [2.875, 4.531, 9.799], [6.062, 10.117, 6.634], [10.09, 9.16, 5.223], [3.935, 3.401, 13.738], [6.029, 2.026, 8.75], [4.279, 7.406, 16.31], [9.2, 10.286, 5.998], [0.953, 9.455, 9.47], [1.534, 3.758, 9.313], [1.014, 9.718, 11.069], [9.614, 5.577, 7.66], [8.036, 0.721, 13.672], [4.391, 4.046, 12.366], [9.893, 2.398, 9.769], [6.267, 6.156, 8.189], [4.321, 5.661, 12.583], [4.55, 5.86, 6.279], [2.386, 10.341, 11.691], [10.116, 6.56, 5.292], [7.469, 5.895, 5.973], [5.995, 3.833, 6.75], [8.076, 2.392, 7.207], [5.897, 0.503, 9.463], [4.145, 8.394, 11.898], [9.087, 5.544, 6.084], [9.88, 1.917, 11.33], [3.85, 4.76, 8.45], [1.017, 8.174, 11.644], [6.413, 4.207, 16.107], [5.26, 6.537, 10.406], [1.071, 6.606, 11.162], [6.465, 2.39, 7.232], [8.27, 2.516, 11.65], [0.143, 6.537, 9.816], [7.87, 6.788, 12.132], [6.281, 1.819, 19.318], [7.998, 0.636, 19.604], [4.655, 0.48, 21.768], [8.147, 1.742, 23.347], [2.67, 7.706, 16.371], [4.505, 5.809, 19.486], [6.148, 2.764, 17.465], [6.393, 2.893, 23.776], [4.239, 2.27, 16.771], [1.168, 5.999, 19.668], [9.893, 4.328, 22.244], [9.788, 4.45, 20.111], [4.654, 5.73, 21.762], [9.9, 0.452, 23.721], [1.144, 0.485, 21.763], [4.649, 6.99, 23.344], [0.969, 4.605, 18.138], [8.189, 9.752, 18.199], [9.903, 8.143, 23.774], [8.15, 8.458, 21.961], [4.652, 8.457, 21.955], [7.681, 9.66, 15.744], [0.262, 8.019, 15.465], [4.648, 1.742, 23.347], [2.885, 9.874, 20.129], [2.754, 3.348, 18.117], [8.51, 4.764, 17.991], [4.63, 0.361, 19.652], [6.436, 1.468, 15.808], [1.145, 1.743, 23.346], [5.158, 10.242, 17.766], [1.144, 3.209, 21.954], [1.146, 6.993, 23.341], [2.882, 6.947, 19.519], [8.304, 2.063, 17.564], [1.179, 6.164, 16.369], [6.404, 0.452, 23.718], [4.647, 3.204, 21.952], [2.896, 5.7, 23.706], [9.9, 9.58, 22.247], [8.143, 5.736, 21.763], [2.896, 4.323, 22.242], [8.144, 3.208, 21.956], [1.138, 5.733, 21.76], [0.87, 9.782, 18.07], [4.686, 4.249, 18.222], [6.396, 9.863, 20.192], [4.713, 0.281, 15.908], [0.178, 2.775, 12.41], [2.897, 8.14, 23.772], [2.837, 4.473, 19.994], [6.83, 8.521, 17.196], [7.788, 7.325, 18.691], [6.398, 5.7, 23.72], [0.469, 7.04, 17.978], [6.397, 8.142, 23.777], [1.198, 9.66, 16.145], [6.403, 9.575, 22.25], [8.155, 0.485, 21.765], [1.22, 0.591, 19.58], [9.892, 3.149, 18.441], [6.396, 4.327, 22.246], [6.496, 5.152, 20.049], [9.895, 2.894, 23.774], [2.897, 0.451, 23.714], [8.149, 6.99, 23.348], [2.896, 2.892, 23.772], [10.126, 0.311, 15.577], [3.134, 1.748, 19.363], [1.149, 8.46, 21.95], [9.894, 5.701, 23.716], [2.9, 9.576, 22.247], [8.284, 5.811, 19.678], [6.605, 1.145, 12.408], [4.57, 6.213, 15.307], [5.125, 8.729, 15.773], [10.305, 0.32, 11.426], [10.142, 4.352, 13.436], [8.912, 7.591, 12.987], [5.078, 7.159, 17.781], [9.726, 8.48, 18.786], [8.834, 3.059, 14.994], [8.195, 5.061, 16.02], [9.833, 6.97, 20.172], [2.812, 0.075, 15.552], [8.437, 1.235, 15.403], [7.827, 7.086, 16.013], [2.584, 4.618, 16.335], [8.891, 8.344, 14.807], [1.066, 2.066, 17.997], [9.948, 9.827, 20.188], [4.358, 4.305, 15.453], [9.784, 1.758, 19.823], [10.2, 5.299, 15.299]]}, "structure_after_r2SCAN": {"cell_angstrom": [10.5, 10.5, 29.0], "elements": "O O Si O O O O Si Si O O Si O O O Si O O Si Si Si O O Si O O O Si O O Si Si O O O O O Si Si O O O Si Si O O Si O O Si O O O O O O O O O Si O Si Si O O O O Si Si O O Si O Hf O Hf O Hf Hf O O Hf Hf O O O O Hf O O O O O O O Hf O Hf O Hf O Hf O O Hf O O Hf O O O Hf O Hf O O O O O Hf O O O Hf O O O O Hf Hf O Hf Hf Hf O O O Hf O O O O O Hf Ta Sc O O O Sc O O Sc O Sc O O Ta O O Sc O O Sc O O", "tags": "0111010001010011100100100000110011000100101011101110101000011010111101111122111211212222112221121111121221112222222211111211121212211212222112221111111111111111111111", "positions_angstrom": [[2.293, 9.936, 7.198], [7.022, 0.425, 10.643], [4.981, 6.9, 12.048], [2.504, 5.924, 10.518], [10.026, 10.475, 7.404], [0.68, 5.749, 12.436], [7.614, 9.796, 6.095], [3.198, 8.731, 6.604], [0.568, 2.601, 8.672], [4.829, 0.4, 12.864], [9.346, 1.275, 5.307], [4.058, 10.016, 11.692], [1.461, 1.271, 8.679], [9.196, 4.045, 5.438], [6.077, 3.401, 12.044], [6.598, 6.052, 9.716], [6.452, 6.952, 12.751], [6.15, 9.936, 8.25], [1.002, 10.329, 8.098], [7.499, 3.92, 11.399], [3.392, 6.002, 7.48], [3.493, 7.612, 7.757], [8.268, 5.138, 12.255], [0.441, 7.893, 5.804], [5.853, 1.203, 6.289], [0.282, 7.858, 7.445], [1.754, 5.787, 7.547], [6.083, 5.442, 6.746], [7.734, 6.994, 10.406], [4.563, 0.051, 10.232], [0.398, 6.431, 8.256], [9.341, 2.633, 6.227], [7.156, 4.526, 9.964], [3.706, 3.588, 10.826], [2.081, 8.043, 5.532], [0.166, 2.857, 7.13], [4.703, 9.292, 6.122], [2.87, 4.502, 9.773], [6.062, 10.117, 6.634], [10.09, 9.16, 5.223], [4.029, 3.112, 13.562], [6.029, 2.026, 8.75], [4.001, 8.081, 15.682], [9.2, 10.286, 5.998], [0.992, 9.435, 9.448], [1.51, 3.772, 9.299], [1.083, 9.709, 11.038], [9.614, 5.577, 7.66], [8.395, 0.679, 13.293], [4.459, 3.836, 12.218], [9.877, 2.338, 9.714], [6.267, 6.156, 8.189], [4.334, 5.455, 12.634], [4.55, 5.86, 6.279], [2.465, 10.301, 11.67], [10.116, 6.56, 5.292], [7.469, 5.895, 5.973], [5.995, 3.833, 6.75], [8.076, 2.392, 7.207], [5.946, 0.507, 9.462], [4.302, 8.377, 11.958], [9.087, 5.544, 6.084], [9.933, 1.902, 11.287], [3.85, 4.76, 8.45], [1.123, 8.17, 11.596], [6.158, 4.896, 15.37], [5.243, 6.386, 10.519], [1.125, 6.599, 11.163], [6.465, 2.39, 7.232], [8.335, 2.556, 11.558], [0.171, 6.503, 9.828], [7.91, 6.837, 12.013], [5.986, 2.649, 18.627], [7.744, 1.506, 18.912], [4.368, 1.323, 21.052], [7.86, 2.585, 22.631], [2.383, 8.234, 15.834], [4.215, 6.559, 18.79], [5.869, 3.452, 16.722], [6.106, 3.736, 23.06], [3.972, 2.966, 16.139], [0.887, 6.872, 18.948], [9.606, 5.17, 21.529], [9.535, 5.338, 19.401], [4.368, 6.573, 21.047], [9.613, 1.294, 23.005], [0.857, 1.328, 21.048], [4.362, 7.832, 22.628], [0.745, 5.44, 17.442], [7.916, 10.728, 17.365], [9.616, 8.986, 23.058], [7.864, 9.301, 21.245], [4.365, 9.3, 21.24], [7.072, 10.309, 15.019], [0.128, 8.423, 14.623], [4.361, 2.585, 22.631], [2.639, 10.705, 19.439], [2.48, 4.108, 17.413], [8.117, 5.602, 17.38], [4.37, 1.169, 18.908], [6.283, 2.159, 15.089], [0.858, 2.586, 22.63], [4.938, 11.085, 17.013], [0.857, 4.052, 21.239], [0.86, 7.836, 22.625], [2.616, 7.756, 18.825], [8.048, 2.814, 16.966], [0.756, 6.712, 15.633], [6.117, 1.295, 23.003], [4.36, 4.047, 21.236], [2.61, 6.543, 22.99], [9.613, 10.422, 21.532], [7.856, 6.578, 21.048], [2.609, 5.166, 21.526], [7.858, 4.051, 21.241], [0.852, 6.576, 21.045], [0.739, 10.447, 17.565], [4.37, 5.056, 17.417], [6.132, 10.66, 19.436], [4.349, 1.058, 14.986], [0.268, 2.831, 12.244], [2.61, 8.983, 23.056], [2.563, 5.279, 19.284], [6.382, 9.42, 16.665], [7.415, 8.258, 18.171], [6.111, 6.543, 23.004], [0.145, 7.856, 17.19], [6.11, 8.985, 23.062], [1.126, 9.872, 15.703], [6.116, 10.418, 21.534], [7.868, 1.328, 21.05], [0.964, 1.417, 18.886], [9.612, 4.032, 17.751], [6.109, 5.17, 21.531], [6.188, 5.946, 19.37], [9.608, 3.737, 23.058], [2.61, 1.294, 22.999], [7.862, 7.833, 22.632], [2.609, 3.734, 23.056], [9.736, 0.277, 15.494], [2.843, 2.554, 18.668], [0.863, 9.302, 21.234], [9.607, 6.544, 23.0], [2.614, 10.418, 21.531], [7.966, 6.683, 19.009], [6.778, 1.177, 12.396], [4.302, 6.906, 14.661], [4.692, 9.453, 15.192], [10.397, 0.313, 11.4], [10.131, 4.335, 13.336], [8.873, 7.829, 12.711], [4.82, 7.856, 17.134], [9.4, 9.324, 18.052], [8.961, 2.95, 14.42], [7.749, 6.084, 15.432], [9.566, 7.848, 19.438], [2.431, 0.664, 15.009], [8.229, 1.486, 15.246], [7.626, 7.992, 15.586], [2.208, 5.183, 15.466], [8.715, 9.167, 14.209], [0.75, 2.88, 17.326], [9.568, 10.701, 19.458], [4.074, 4.947, 14.782], [9.493, 2.671, 19.149], [9.721, 5.606, 15.008]]}, "run_times": ["melt and quench of 2 cells with the learned potential PET-MAD, 64 runs (166 atoms): 2,144 to 5,477 s each on 4 vCPUs (AMD EPYC, Intel Xeon).", "r²SCAN relaxation, 127 runs (166 atoms): 121 to 1,001 s each on 16 vCPUs (AMD EPYC, Intel Xeon).", "HSE06 single point, 4 runs (166 atoms): 422 to 528 s each on 16 vCPUs (AMD EPYC)."]}